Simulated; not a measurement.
{"formula": "Ca3Pt2Al2", "space_group": "Pbcm", "property": "plasma frequency and Fermi velocity", "method": {"name": "r²SCAN", "program": "The DFT code and BoltzTraP2 26.3.1", "known_error": "In our tests on 28 metals, its plasma frequencies missed the measured ones by 13% in the median and were mostly too high, most of all in the magnets Fe and FeSn, at 1.7 and 2.6 times the measured."}, "notes": ["BoltzTraP2 interpolated the bands from 2688 irreducible k-points. The sums over the Fermi surface are at 300 K, without spin–orbit coupling. The plasma frequency is Drude's, unscreened. All electrons are taken to have one mean free path λ, which isn't calculated. Correlations that make electrons heavier are left out."], "structure": {"cell": {"a": 5.899, "b": 7.9, "c": 13.789}, "sites": [["Ca", "4d", 0.129, 0.2361, 0.25], ["Ca", "8e", 0.3579, 0.6063, 0.5973], ["Pt", "8e", 0.1401, 0.5282, 0.0929], ["Al", "4c", 0.1018, 0.25, 0], ["Al", "4d", 0.3453, 0.584, 0.25]], "relaxed_in": "r²SCAN", "starting_structure": "a calculated one from the Alexandria database"}, "values": {"plasma_frequency_eV": 2.15, "rms_fermi_velocity_1e5_m_per_s": 3.14, "resistivity_times_mean_free_path_1e-16_ohm_m2": 36.9, "lowest_plasma_frequency_eV": 1.46, "highest_plasma_frequency_eV": 2.83, "resistivity_times_mean_free_path_along_best_axis_1e-16_ohm_m2": 24.0, "resistivity_times_mean_free_path_along_worst_axis_1e-16_ohm_m2": 66.5}, "ground_state": {"method": "r²SCAN", "program": "dft", "energy_above_hull_meV_per_atom": 1, "magnetic_order": "none"}, "notes_on_the_results": {"notes": ["The plasma frequency is 2.83 eV along b, 1.94 along c and 1.46 along a, with a root mean square of 2.15. On their own k-mesh, these sums have 0.41 states per eV and atom at the Fermi level.", "The resistivity times λ is 24.0 × 10⁻¹⁶ Ω m² along b, 40.5 along c and 66.5 along a, with a harmonic mean of 36.9."]}, "run_times": {"this_property": ["r²SCAN single point with band energies, 15 runs (28 atoms, 105 k-points): from 51 s (bands at 30 k-points) to 4.5 min (bands at 320 k-points) on 16 vCPUs (Intel Xeon), summing to 35 min.", "BoltzTraP2, band interpolation and Boltzmann transport, 6 runs (28 atoms, 12 bands): from 2 s (30 irreducible k-points) to 49 s (2,688 irreducible k-points) on 4 vCPUs, summing to 71 s.", "Together these used 9.3 vCPU-hours."]}}